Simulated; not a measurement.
{"material": "amorphous SiO₂/largely crystalline HfO₂ with an oxide layer of 75% Yb and 25% Be", "family": "dipole layers between amorphous silica and largely crystalline hafnia", "design": {"dopant": "Be", "codopant": "Yb", "share": 75}, "added_cations_1e14_per_cm2": {"Be": 1.81, "Yb": 5.44}, "method": "Learned potentials made this structure. NEP89 quenched the two films, and PET-MAD relaxed them, and then, with every mass set to 25 u, melted the middle of the stack at 5000 K, held it at 3200 K for 4.5 ps, cooled it to 1400 K in 9 ps and then to 100 K, and relaxed it. r²SCAN in VASP at 420 eV (PAW, Γ point, dipole correction) then relaxed it for up to 12 steps, towards 0.12 eV/Å. Atoms tagged 0 stayed where the potentials put them, and those tagged 2 moved as one body. A threshold shift is the vacuum step of a blank, which is the same stack with a layer of HfO₂, less this stack's. The learned potential is poor for open 4f shells, so it melted Lu in place of Yb, and only the DFT relaxation tells the two apart. There Yb is trivalent, with its 4f electrons held in the core, so their levels are left out of the gap. Our DFT code has no PAW file of Eu, Gd or Yb with 4f in the core, so VASP calculated these cells. The undoped ones are our DFT code's.", "check_against_measurements": "This method missed its check: for six elements, differences between mean shifts were 0.32 V off, where 0.25 was allowed and predicting no change gives 0.44. That supports a large change's direction, and not its size. The other quantities are unchecked. No measured shift was compared for Be. No measured shift was compared for Yb.", "limits": "There is no silicon channel, gate metal or fixed charge, and the layer was put at the interface by hand. The potentials have no explicit long-range electrostatics. PET-MAD's energies favour large dipoles more than r²SCAN's do, so it probably exaggerates differences between layers. The slab's free faces can set its gap. The melt's height is fixed by an assumed volume for each oxide, which the added thickness mostly repeats.", "note": "This is one small glass. Its step scatters from glass to glass by 0.6 to 1.2 V, depending on the layer, so only the mean of many is a prediction. A state's shares are of its weight inside VASP's PAW spheres, and another division would give other shares.", "zero_of_the_shifts": "The blank only adds HfO₂ to HfO₂, which should shift nothing, yet its vacuum step lies 0.26 ± 0.05 V from that of the stack with no layer, for an unknown cause. So the zero of these shifts is unsure by about that much, and those from the blank were mostly more negative than the measured ones.", "threshold_shift_of_all_cells_V": {"mean": -0.31, "standard_error": 0.082, "cells": 125, "mean_from_the_stack_with_no_layer": -0.051}, "r2SCAN": {"vacuum_step_hafnia_less_silica_eV": -1.356, "slab_gap_eV": 4.494, "highest_filled_state_shares": {"Si": 0.0, "O": 0.9, "Hf": 0.03, "Be": 0.0, "Yb": 0.06}, "lowest_empty_state_shares": {"Si": 0.0, "O": 0.14, "Hf": 0.86, "Be": 0.0, "Yb": 0.0}, "threshold_shift_V": -0.485, "largest_force_left_eV_per_angstrom": 0.55, "dopants": {"Be": {"effective_coordination_number": 2.93, "oxygen_bond_angstrom": 1.539, "share_of_its_oxygens_on_Si": 0.5, "share_of_its_oxygens_on_Hf": 0.67}, "Yb": {"effective_coordination_number": 4.92, "oxygen_bond_angstrom": 2.199, "share_of_its_oxygens_on_Si": 0.65, "share_of_its_oxygens_on_Hf": 0.48}}, "Si_O_Si_bridges": 40, "oxygens_on_one_Si": 16, "O_O_bonds": 0}, "structure_from_the_learned_potentials": {"cell_angstrom": [10.5, 10.5, 29.0], "elements": "Si O O O O Si Si O O O Si O Si O O Si Si O Si Si O O O O O O O Si O O Si O O O O O O O Si O Si Si O O Si O Si O O O O Si O O O O Si O O O Si O O Si O O Si O O Si Si Si O O O O Hf O O Hf Hf O O O O O Hf O O O O O Hf O O O Hf O O O O O O Hf O O Hf Hf Hf O O O O O Hf O O Hf Hf Hf O O Hf O O Hf O O O O Hf Hf O O Hf O Hf O Hf Hf O Hf Hf O O O O O Be O Yb Yb O Yb O O Be O Yb Yb O O Yb", "tags": "1111101001001000110101010100110100111100100110101001001000011110010110111121112112111211121211222122111121221212211111122222212121221122221222221111111111111111111", "positions_angstrom": [[0.094, 4.749, 11.188], [3.997, 0.115, 11.836], [4.0, 6.579, 12.183], [6.819, 9.828, 11.703], [0.038, 4.322, 12.765], [1.683, 9.349, 6.153], [9.168, 6.922, 9.812], [3.358, 4.165, 8.749], [4.925, 0.256, 5.91], [8.509, 8.253, 10.427], [9.61, 0.079, 6.337], [5.833, 0.377, 8.377], [3.53, 1.604, 11.502], [0.012, 7.313, 9.029], [5.95, 8.423, 5.581], [5.747, 9.278, 8.647], [8.76, 2.426, 10.216], [4.377, 6.481, 14.81], [7.364, 8.308, 6.425], [6.072, 3.399, 11.854], [2.105, 6.207, 7.996], [3.346, 4.51, 13.622], [8.967, 1.576, 6.159], [0.129, 0.738, 16.539], [4.511, 8.769, 7.702], [5.143, 8.994, 10.135], [7.072, 8.589, 8.008], [4.584, 9.181, 6.108], [9.725, 1.31, 10.974], [0.552, 9.982, 12.569], [1.116, 0.447, 8.458], [4.738, 2.497, 12.162], [8.209, 4.13, 6.849], [3.106, 8.949, 5.43], [6.433, 7.084, 11.358], [5.603, 4.679, 10.982], [7.395, 2.702, 11.129], [3.495, 3.875, 16.095], [8.014, 2.541, 7.081], [8.266, 6.064, 8.75], [7.502, 8.334, 11.694], [0.682, 6.831, 7.624], [0.907, 7.991, 6.546], [9.005, 2.398, 15.03], [5.192, 9.552, 11.708], [1.533, 2.036, 8.443], [10.47, 2.078, 15.707], [8.243, 2.182, 8.653], [1.548, 5.124, 10.477], [2.145, 10.183, 7.465], [6.48, 2.259, 6.673], [0.681, 0.593, 11.405], [10.131, 0.107, 7.895], [10.202, 5.732, 6.968], [6.572, 3.894, 13.324], [7.892, 6.78, 6.256], [8.597, 5.654, 7.2], [3.987, 2.076, 7.483], [8.492, 9.428, 6.018], [9.646, 6.096, 11.14], [3.361, 6.126, 13.563], [4.012, 6.346, 9.778], [9.758, 3.722, 10.233], [5.31, 1.259, 7.114], [0.48, 10.253, 5.459], [3.698, 1.87, 9.949], [3.064, 2.584, 8.681], [1.2, 10.437, 9.992], [5.008, 8.768, 13.092], [2.675, 5.5, 9.316], [5.062, 6.212, 11.035], [8.769, 6.463, 15.82], [0.019, 2.334, 19.494], [6.861, 3.456, 16.202], [1.995, 9.119, 21.756], [0.01, 7.658, 18.945], [7.18, 8.918, 17.759], [7.235, 7.716, 19.436], [8.993, 9.119, 21.755], [3.852, 9.271, 18.092], [0.436, 9.282, 17.596], [3.745, 8.793, 23.569], [3.829, 7.859, 19.665], [5.528, 5.211, 17.794], [0.28, 10.346, 19.748], [1.99, 1.146, 21.555], [1.975, 6.774, 19.386], [8.346, 6.953, 17.326], [3.76, 5.301, 19.849], [5.494, 3.868, 21.755], [8.957, 9.83, 17.952], [8.995, 3.871, 21.758], [5.461, 6.608, 19.36], [7.102, 9.002, 15.647], [3.743, 1.1, 23.509], [0.243, 6.352, 23.52], [3.745, 10.232, 22.038], [1.919, 1.674, 11.839], [7.244, 6.351, 23.514], [1.995, 3.871, 21.754], [2.147, 8.129, 17.865], [7.299, 10.375, 19.934], [3.751, 0.207, 19.818], [5.7, 1.15, 19.515], [0.246, 3.541, 23.568], [7.471, 5.904, 14.991], [5.494, 7.647, 23.145], [0.243, 10.234, 22.04], [7.095, 3.76, 18.307], [7.242, 3.541, 23.57], [0.294, 5.359, 19.97], [0.243, 8.795, 23.568], [8.992, 1.147, 21.558], [5.146, 2.739, 18.467], [3.73, 4.164, 18.022], [7.327, 2.407, 19.806], [1.946, 5.371, 17.938], [8.909, 1.022, 19.299], [8.906, 6.426, 19.338], [8.993, 7.647, 23.146], [8.995, 6.398, 21.561], [3.745, 6.351, 23.517], [5.493, 2.396, 23.144], [5.491, 1.146, 21.559], [0.243, 1.101, 23.511], [1.827, 1.172, 19.495], [7.242, 8.792, 23.569], [2.153, 0.126, 17.771], [5.492, 6.394, 21.561], [0.447, 3.385, 16.548], [8.994, 2.396, 23.144], [1.993, 7.648, 23.149], [1.067, 9.106, 15.565], [7.116, 5.21, 19.884], [0.244, 4.986, 22.046], [5.495, 9.118, 21.753], [3.745, 4.985, 22.044], [7.244, 1.1, 23.516], [0.446, 3.985, 18.452], [7.244, 4.983, 22.043], [1.992, 6.398, 21.564], [1.994, 2.396, 23.141], [7.245, 10.234, 22.042], [3.744, 3.542, 23.569], [3.879, 9.737, 16.025], [1.836, 6.626, 13.834], [5.702, 10.354, 17.971], [9.912, 5.393, 15.342], [8.099, 8.539, 14.586], [1.191, 2.096, 14.608], [8.617, 4.294, 13.956], [5.342, 4.557, 15.117], [8.313, 2.018, 17.602], [0.385, 8.24, 13.774], [5.322, 7.859, 17.548], [9.01, 4.649, 18.252], [7.942, 2.408, 16.192], [2.329, 2.911, 18.751], [1.544, 4.314, 14.739], [5.147, 8.41, 15.104], [8.318, 8.231, 13.084], [9.351, 7.89, 15.241], [2.17, 0.337, 15.549]]}, "structure_after_r2SCAN": {"cell_angstrom": [10.5, 10.5, 29.0], "elements": "Si O O O O Si Si O O O Si O Si O O Si Si O Si Si O O O O O O O Si O O Si O O O O O O O Si O Si Si O O Si O Si O O O O Si O O O O Si O O O Si O O Si O O Si O O Si Si Si O O O O Hf O O Hf Hf O O O O O Hf O O O O O Hf O O O Hf O O O O O O Hf O O Hf Hf Hf O O O O O Hf O O Hf Hf Hf O O Hf O O Hf O O O O Hf Hf O O Hf O Hf O Hf Hf O Hf Hf O O O O O Be O Yb Yb O Yb O O Be O Yb Yb O O Yb", "tags": "1111101001001000110101010100110100111100100110101001001000011110010110111121112112111211121211222122111121221212211111122222212121221122221222221111111111111111111", "positions_angstrom": [[0.085, 4.717, 11.166], [4.023, 0.107, 11.926], [4.225, 6.113, 12.166], [6.75, 9.711, 11.829], [-0.085, 4.183, 12.696], [1.683, 9.349, 6.153], [9.168, 6.924, 9.808], [3.358, 4.165, 8.749], [4.925, 0.256, 5.91], [8.536, 8.271, 10.433], [9.61, 0.079, 6.337], [5.833, 0.377, 8.377], [3.537, 1.557, 11.45], [0.012, 7.313, 9.029], [5.95, 8.423, 5.581], [5.747, 9.278, 8.647], [8.806, 2.407, 10.188], [3.999, 6.181, 14.708], [7.364, 8.308, 6.425], [6.08, 3.375, 11.672], [2.105, 6.207, 7.996], [3.046, 4.224, 13.429], [8.967, 1.576, 6.159], [-0.229, 0.098, 15.735], [4.511, 8.769, 7.702], [5.144, 9.008, 10.124], [7.072, 8.589, 8.008], [4.584, 9.181, 6.108], [9.772, 1.29, 10.946], [0.63, 9.917, 12.548], [1.116, 0.447, 8.458], [4.742, 2.504, 11.995], [8.209, 4.13, 6.849], [3.106, 8.949, 5.43], [6.488, 7.004, 11.235], [5.765, 4.58, 10.63], [7.477, 2.649, 11.151], [3.235, 3.422, 15.816], [8.014, 2.541, 7.081], [8.266, 6.064, 8.75], [7.489, 8.258, 11.679], [0.682, 6.831, 7.624], [0.907, 7.991, 6.546], [8.748, 2.058, 14.622], [5.123, 9.449, 11.717], [1.533, 2.036, 8.443], [10.196, 1.605, 15.242], [8.243, 2.182, 8.653], [1.542, 5.105, 10.467], [2.145, 10.183, 7.465], [6.48, 2.259, 6.673], [0.708, 0.55, 11.379], [10.131, 0.107, 7.895], [10.202, 5.732, 6.968], [6.403, 3.949, 13.145], [7.892, 6.78, 6.256], [8.597, 5.654, 7.2], [3.987, 2.076, 7.483], [8.492, 9.428, 6.018], [9.673, 6.107, 11.146], [3.152, 5.834, 13.322], [4.012, 6.364, 9.749], [9.77, 3.728, 10.151], [5.31, 1.259, 7.114], [0.48, 10.253, 5.459], [3.671, 1.742, 9.886], [3.064, 2.584, 8.681], [1.212, 10.379, 9.971], [4.801, 8.489, 12.938], [2.675, 5.5, 9.316], [5.162, 6.075, 10.89], [8.596, 6.242, 15.661], [-0.3, 1.904, 19.051], [6.757, 3.245, 15.798], [1.666, 8.712, 21.356], [-0.282, 7.204, 18.476], [6.907, 8.647, 17.632], [6.906, 7.311, 19.188], [8.665, 8.712, 21.355], [3.492, 8.91, 17.71], [0.114, 8.741, 16.904], [3.417, 8.386, 23.169], [3.486, 7.44, 19.242], [5.194, 4.82, 17.368], [-0.067, 9.982, 19.529], [1.662, 0.74, 21.155], [1.638, 6.378, 18.958], [7.985, 6.623, 17.116], [3.459, 4.9, 19.47], [5.165, 3.461, 21.355], [8.757, 9.452, 17.632], [8.666, 3.464, 21.358], [5.151, 6.228, 18.964], [6.937, 8.768, 15.502], [3.415, 0.694, 23.109], [-0.086, 5.946, 23.119], [3.417, 9.825, 21.638], [1.934, 1.629, 11.781], [6.916, 5.944, 23.114], [1.667, 3.464, 21.353], [1.837, 7.731, 17.446], [6.972, 9.953, 19.504], [3.397, -0.202, 19.399], [5.377, 0.781, 19.133], [-0.082, 3.134, 23.168], [7.368, 5.861, 14.676], [5.165, 7.24, 22.745], [-0.085, 9.827, 21.639], [6.817, 3.367, 17.941], [6.914, 3.135, 23.17], [-0.005, 4.957, 19.592], [-0.085, 8.388, 23.168], [8.663, 0.741, 21.158], [4.882, 2.361, 18.072], [3.416, 3.727, 17.746], [7.021, 1.989, 19.417], [1.634, 4.937, 17.528], [8.629, 0.612, 18.938], [8.608, 6.03, 19.004], [8.665, 7.241, 22.745], [8.667, 5.992, 21.161], [3.417, 5.944, 23.117], [5.165, 1.989, 22.744], [5.163, 0.74, 21.158], [-0.085, 0.694, 23.111], [1.47, 0.706, 19.083], [6.914, 8.386, 23.169], [1.704, -0.279, 17.307], [5.163, 5.988, 21.161], [0.11, 2.802, 16.273], [8.666, 1.989, 22.744], [1.665, 7.242, 22.748], [1.094, 8.571, 15.068], [6.78, 4.795, 19.485], [-0.084, 4.579, 21.646], [5.166, 8.711, 21.353], [3.416, 4.578, 21.643], [6.916, 0.693, 23.115], [0.136, 3.572, 18.095], [6.916, 4.576, 21.643], [1.664, 5.992, 21.164], [1.666, 1.989, 22.741], [6.917, 9.827, 21.641], [3.415, 3.135, 23.168], [3.647, 9.416, 15.698], [1.666, 6.458, 13.252], [5.353, 9.992, 17.637], [9.733, 5.139, 15.26], [8.041, 8.389, 14.567], [0.977, 1.827, 14.251], [8.405, 4.09, 13.83], [5.039, 4.288, 14.952], [7.983, 1.594, 17.217], [0.159, 7.944, 13.359], [5.078, 7.53, 17.247], [8.714, 4.26, 17.919], [7.726, 2.075, 15.818], [2.028, 2.509, 18.497], [1.355, 3.956, 14.648], [5.019, 8.034, 14.944], [8.359, 8.118, 13.052], [9.31, 7.718, 15.292], [1.96, -0.104, 14.912]]}, "run_times": ["melt and quench of 2 cells with the learned potential PET-MAD, 64 runs (163 atoms): 3,358 to 9,322 s each on 4 vCPUs (AMD EPYC).", "r²SCAN relaxation in VASP, 128 runs (163 atoms): 1,114 to 22,033 s each on 16 vCPUs (AMD EPYC, Intel Xeon).", "HSE06 single point in VASP, 4 runs (163 atoms): 1,211 to 2,397 s each on 16 vCPUs (AMD EPYC, Intel Xeon)."]}